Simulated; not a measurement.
{"formula": "ZrRhPtCu", "space_group": "Pmmm", "property": "Bader charges", "method": {"name": "r²SCAN, with Bader's analysis of the density", "program": "our DFT code", "known_error": "In our tests on over 100 crystals, our DFT code's and VASP's mean charges of an element differed by 0.01 e in the median, and by about 0.3 e at most, in perchlorates, where our DFT code's match a calculation with all the electrons."}, "notes": ["A Bader charge is not an oxidation state: in a salt it's usually smaller, and in an alloy it also counts how the atoms share the space.", "Our own script averages the atoms' charges, and gives any maximum of the density on a bond between two like atoms of a non-metal or metalloid to those atoms.", "Electrons between the atoms, as in an electride, count as an atom's unless the density has a maximum there.", "The values leave out spin–orbit coupling."], "values": {"mean_charges_e": {"Zr": 1.79, "Rh": -0.7, "Pt": -1.1, "Cu": 0.01}, "mean_basin_volumes_Å3": {"Zr": 11.8, "Rh": 17.1, "Pt": 19.7, "Cu": 12.0}}, "structure": {"cell": {"a": 3.694, "b": 3.959, "c": 4.146}, "sites": [["Zr", "1a", 0, 0, 0], ["Rh", "1f", 0.5, 0.5, 0], ["Pt", "1d", 0.5, 0, 0.5], ["Cu", "1g", 0, 0.5, 0.5]], "relaxed_in": "r²SCAN", "starting_structure": "a calculated one from the Alexandria database"}, "ground_state": {"method": "r²SCAN", "program": "our DFT code", "energy_above_hull_meV_per_atom": 0, "magnetic_order": "none"}, "run_times": {"this_property": ["Our DFT code, r²SCAN single point with Bader charges (4 atoms, 3,432 k-points): 32 s on 4 vCPUs (AMD EPYC)."]}}